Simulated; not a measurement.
{"material": "amorphous SiO₂/largely crystalline HfO₂ with an oxide layer of 75% Na and 25% Tb", "family": "dipole layers between amorphous silica and largely crystalline hafnia", "design": {"dopant": "Na", "codopant": "Tb", "share": 25}, "added_cations_1e14_per_cm2": {"Na": 5.44, "Tb": 1.81}, "method": "Learned potentials made this structure. NEP89 quenched the two films, and PET-MAD relaxed them, and then, with every mass set to 25 u, melted the middle of the stack at 5000 K, held it at 3200 K for 4.5 ps, cooled it to 1400 K in 9 ps and then to 100 K, and relaxed it. r²SCAN in our DFT code at 500 eV (PAW, Γ point, dipole correction) then relaxed it for up to 12 steps, towards 0.12 eV/Å. Atoms tagged 0 stayed where the potentials put them, and those tagged 2 moved as one body. The undoped stacks' and crystalline oxides' values were calculated beforehand in our DFT code, with the same PAW files. A threshold shift is the vacuum step of a blank, which is the same stack with a layer of HfO₂, less this stack's. The learned potential is poor for open 4f shells, so it melted Y in place of Tb, and only the DFT relaxation tells the two apart. There Tb is trivalent, with its 4f electrons held in the core, so their levels are left out of the gap.", "check_against_measurements": "This method missed its check: for six elements, differences between mean shifts were 0.32 V off, where 0.25 was allowed and predicting no change gives 0.44. That supports a large change's direction, and not its size. The other quantities are unchecked. No measured shift was compared for Na. No measured shift was compared for Tb.", "limits": "There is no silicon channel, gate metal or fixed charge, and the layer was put at the interface by hand. The potentials have no explicit long-range electrostatics. PET-MAD's energies favour large dipoles more than r²SCAN's do, so it probably exaggerates differences between layers. The slab's free faces can set its gap. The melt's height is fixed by an assumed volume for each oxide, which the added thickness mostly repeats.", "note": "This is one small glass. Its step scatters from glass to glass by 0.6 to 1.2 V, depending on the layer, so only the mean of many is a prediction. A state's shares are as our DFT code divides it among the atoms, and another division would give other shares.", "caution": "Some of these results are doubtful; see the notes after them.", "zero_of_the_shifts": "The blank only adds HfO₂ to HfO₂, which should shift nothing, yet its vacuum step lies 0.26 ± 0.05 V from that of the stack with no layer, for an unknown cause. So the zero of these shifts is unsure by about that much, and those from the blank were mostly more negative than the measured ones.", "threshold_shift_of_all_cells_V": {"mean": -1.317, "standard_error": 0.083, "cells": 126, "mean_from_the_stack_with_no_layer": -1.059}, "r2SCAN": {"vacuum_step_hafnia_less_silica_eV": -0.168, "slab_gap_eV": 3.897, "highest_filled_state_shares": {"Si": 0.01, "O": 0.94, "Hf": 0.03, "Na": 0.01, "Tb": 0.01}, "lowest_empty_state_shares": {"Si": 0.3, "O": 0.63, "Hf": 0.01, "Na": 0.06, "Tb": 0.0}, "threshold_shift_V": -1.458, "largest_force_left_eV_per_angstrom": 0.078, "dopants": {"Na": {"effective_coordination_number": 3.73, "oxygen_bond_angstrom": 2.383, "share_of_its_oxygens_on_Si": 0.85, "share_of_its_oxygens_on_Hf": 0.15}, "Tb": {"effective_coordination_number": 5.67, "oxygen_bond_angstrom": 2.295, "share_of_its_oxygens_on_Si": 0.5, "share_of_its_oxygens_on_Hf": 0.67}}, "Si_O_Si_bridges": 42, "oxygens_on_one_Si": 12, "O_O_bonds": 0}, "structure_from_the_learned_potentials": {"cell_angstrom": [10.5, 10.5, 28.0], "elements": "Si Si O O Si O O Si O Si Si Si O O O O Si Si O O O O Si O O O O O Si O Si O O O O O Si O Si O Si O O O O O O O O O Si O Si Si Si Si O Si O O O O O Si Si O O O O O O Si O O O O O O Hf O O O O O Hf O O Hf O Hf O O Hf O O O Hf Hf O Hf Hf O O Hf O O O O Hf Hf O Hf Hf Hf O O O O Hf O O O O O O O Hf O Hf Hf O O Hf O O O O Hf Hf Hf O Hf O O O O O Na Na Na Tb O Na Tb Na Na O O", "tags": "10011110111001011101001010100101101010011100011111101000111000010011101011221221211222222111112112122221121222212121111222111111212221212121112211111111111111", "positions_angstrom": [[7.78, 4.093, 13.996], [10.06, 7.42, 6.202], [2.42, 7.739, 7.341], [3.811, 7.723, 9.467], [9.048, 1.782, 15.37], [0.816, 3.582, 9.351], [9.343, 7.326, 11.528], [6.4, 3.985, 6.749], [5.197, 10.449, 10.615], [1.667, 1.072, 11.804], [6.839, 2.355, 11.553], [7.18, 6.887, 5.896], [9.618, 8.591, 7.254], [5.507, 1.941, 12.301], [2.889, 2.609, 8.265], [0.477, 9.262, 9.514], [10.43, 3.43, 10.68], [7.701, 4.064, 9.568], [6.654, 5.325, 5.806], [7.915, 5.462, 10.407], [2.307, 5.9, 5.545], [6.117, 7.909, 5.165], [3.54, 6.333, 10.406], [0.992, 3.598, 6.739], [4.166, 4.89, 9.738], [8.722, 7.001, 5.336], [10.198, 4.769, 11.56], [6.251, 1.048, 8.312], [8.091, 9.01, 7.619], [4.625, 6.768, 11.616], [3.432, 8.661, 8.191], [1.999, 0.728, 10.3], [6.55, 4.379, 14.989], [0.709, 1.144, 8.186], [6.464, 3.288, 10.262], [4.889, 4.062, 7.318], [8.928, 5.828, 11.728], [2.571, 5.163, 8.019], [4.986, 8.916, 5.79], [2.876, 8.027, 13.35], [1.397, 10.434, 9.043], [9.835, 0.89, 14.289], [0.806, 8.001, 5.298], [0.138, 6.085, 6.963], [6.625, 2.439, 6.167], [0.021, 8.712, 14.382], [7.504, 1.001, 10.817], [8.339, 5.488, 13.25], [0.686, 2.423, 11.742], [8.982, 3.119, 9.967], [3.954, 6.833, 13.149], [2.778, 10.134, 8.183], [0.476, 10.211, 14.243], [1.266, 2.675, 8.074], [3.678, 4.028, 8.385], [6.469, 0.862, 6.688], [2.047, 6.282, 10.869], [4.661, 0.572, 12.159], [7.714, 3.119, 12.651], [7.447, 4.266, 7.948], [7.717, 10.283, 6.632], [4.834, 8.659, 7.397], [3.55, 8.438, 5.104], [6.551, 0.238, 9.712], [1.484, 5.181, 6.793], [7.299, 7.582, 7.382], [3.159, 1.224, 12.388], [7.52, 9.449, 9.157], [7.508, 2.567, 17.567], [5.354, 0.035, 5.763], [4.938, 10.063, 13.338], [2.321, 7.546, 5.726], [2.804, 6.222, 17.206], [8.959, 3.355, 14.867], [3.754, 4.311, 22.845], [6.2, 7.805, 22.893], [7.891, 0.64, 19.15], [6.519, 6.053, 21.081], [7.636, 0.805, 21.361], [0.223, 9.405, 17.291], [3.798, 6.05, 20.885], [1.7, 0.202, 15.236], [0.212, 6.212, 17.105], [9.053, 9.553, 20.884], [7.637, 4.304, 21.367], [9.007, 7.805, 22.842], [3.753, 0.806, 22.836], [2.388, 7.802, 21.363], [6.194, 0.801, 22.886], [1.526, 4.521, 17.263], [5.461, 9.412, 16.918], [10.436, 7.718, 19.144], [9.347, 9.508, 18.809], [7.929, 6.103, 17.212], [9.001, 0.807, 22.837], [2.214, 2.508, 17.476], [1.378, 7.794, 17.709], [10.301, 6.053, 22.47], [2.086, 4.302, 15.468], [2.388, 4.304, 21.367], [5.053, 9.551, 22.464], [6.518, 2.555, 21.079], [1.273, 9.554, 21.083], [6.569, 4.358, 17.552], [3.484, 5.311, 13.384], [6.198, 4.3, 22.896], [7.928, 4.396, 19.237], [9.047, 2.558, 20.885], [5.05, 6.052, 22.472], [2.384, 0.805, 21.365], [3.798, 2.561, 20.886], [9.3, 5.974, 18.72], [7.639, 7.803, 21.366], [3.915, 2.67, 18.633], [1.269, 6.052, 21.076], [7.59, 1.085, 15.544], [5.414, 6.115, 17.173], [7.898, 7.746, 19.247], [9.191, 2.456, 18.718], [9.005, 4.311, 22.842], [3.801, 9.551, 20.88], [1.268, 2.554, 21.075], [2.666, 0.66, 19.147], [2.671, 7.808, 19.267], [2.669, 4.436, 19.129], [10.453, 0.815, 18.962], [1.347, 0.662, 17.351], [7.985, 9.345, 17.273], [10.3, 9.552, 22.472], [4.088, 6.08, 18.819], [0.95, 7.801, 22.892], [0.944, 0.805, 22.894], [5.05, 2.554, 22.471], [5.246, 4.359, 19.129], [0.948, 4.301, 22.893], [4.814, 3.362, 16.924], [3.757, 7.804, 22.835], [4.078, 9.642, 18.704], [10.299, 2.554, 22.469], [6.648, 7.763, 17.632], [5.127, 0.948, 18.47], [6.831, 0.558, 17.304], [6.524, 9.552, 21.073], [9.047, 6.055, 20.884], [0.889, 10.405, 12.602], [5.204, 7.882, 19.035], [2.789, 9.384, 17.164], [0.981, 7.853, 12.33], [6.355, 7.379, 10.217], [9.41, 9.582, 11.162], [3.848, 9.157, 14.925], [9.984, 1.803, 16.739], [1.554, 4.282, 13.272], [4.261, 5.003, 15.346], [9.365, 7.021, 15.163], [0.487, 7.047, 9.498], [4.889, 7.142, 14.494], [10.334, 4.115, 18.481]]}, "structure_after_r2SCAN": {"cell_angstrom": [10.5, 10.5, 28.0], "elements": "Si Si O O Si O O Si O Si Si Si O O O O Si Si O O O O Si O O O O O Si O Si O O O O O Si O Si O Si O O O O O O O O O Si O Si Si Si Si O Si O O O O O Si Si O O O O O O Si O O O O O O Hf O O O O O Hf O O Hf O Hf O O Hf O O O Hf Hf O Hf Hf O O Hf O O O O Hf Hf O Hf Hf Hf O O O O Hf O O O O O O O Hf O Hf Hf O O Hf O O O O Hf Hf Hf O Hf O O O O O Na Na Na Tb O Na Tb Na Na O O", "tags": "10011110111001011101001010100101101010011100011111101000111000010011101011221221211222222111112112122221121222212121111222111111212221212121112211111111111111", "positions_angstrom": [[8.014, 3.917, 13.91], [10.06, 7.42, 6.202], [2.42, 7.739, 7.341], [3.79, 7.722, 9.454], [9.262, 1.516, 15.114], [0.826, 3.592, 9.334], [9.392, 7.242, 11.441], [6.4, 3.985, 6.749], [5.208, 10.513, 10.56], [1.802, 1.103, 11.715], [6.952, 2.258, 11.532], [7.18, 6.887, 5.896], [9.618, 8.591, 7.254], [5.706, 1.822, 12.403], [2.889, 2.609, 8.265], [0.513, 9.288, 9.568], [10.427, 3.358, 10.637], [7.702, 4.0, 9.557], [6.654, 5.325, 5.806], [7.921, 5.375, 10.422], [2.307, 5.9, 5.545], [6.117, 7.909, 5.165], [3.602, 6.308, 10.354], [0.992, 3.598, 6.739], [4.223, 4.872, 9.7], [8.722, 7.001, 5.336], [10.242, 4.703, 11.502], [6.251, 1.048, 8.312], [8.091, 9.01, 7.619], [4.74, 6.757, 11.493], [3.432, 8.661, 8.191], [2.131, 0.799, 10.208], [6.763, 4.066, 14.891], [0.709, 1.144, 8.186], [6.489, 3.194, 10.265], [4.889, 4.062, 7.318], [8.984, 5.752, 11.693], [2.571, 5.163, 8.019], [4.986, 8.916, 5.79], [2.945, 7.531, 13.42], [1.419, 10.451, 9.049], [10.104, 0.789, 13.956], [0.806, 8.001, 5.298], [0.138, 6.085, 6.963], [6.625, 2.439, 6.167], [0.013, 8.612, 13.97], [7.586, 0.921, 10.771], [8.469, 5.381, 13.236], [0.689, 2.338, 11.67], [8.998, 3.054, 9.89], [4.181, 6.541, 13.038], [2.778, 10.134, 8.183], [0.664, 10.039, 13.98], [1.266, 2.675, 8.074], [3.678, 4.028, 8.385], [6.469, 0.862, 6.688], [2.119, 6.18, 10.843], [4.693, 0.597, 12.105], [7.938, 3.019, 12.527], [7.447, 4.266, 7.948], [7.717, 10.283, 6.632], [4.834, 8.659, 7.397], [3.55, 8.438, 5.104], [6.577, 0.218, 9.684], [1.484, 5.181, 6.793], [7.299, 7.582, 7.382], [3.276, 1.429, 12.274], [7.502, 9.416, 9.135], [7.726, 2.125, 17.266], [5.354, 0.035, 5.763], [4.814, 9.948, 13.166], [2.321, 7.546, 5.726], [3.043, 5.762, 16.873], [9.174, 3.13, 14.751], [4.005, 3.856, 22.509], [6.45, 7.35, 22.557], [8.123, 0.179, 18.796], [6.77, 5.598, 20.745], [7.887, 0.35, 21.025], [0.448, 8.947, 16.972], [4.049, 5.595, 20.548], [1.876, -0.146, 15.029], [0.44, 5.784, 16.778], [9.304, 9.098, 20.548], [7.888, 3.849, 21.031], [9.258, 7.351, 22.506], [4.004, 0.351, 22.5], [2.639, 7.347, 21.026], [6.446, 0.346, 22.55], [1.737, 4.071, 16.929], [5.676, 8.99, 16.608], [10.678, 7.269, 18.832], [9.565, 9.053, 18.471], [8.166, 5.694, 16.876], [9.252, 0.352, 22.501], [2.436, 2.072, 17.162], [1.606, 7.34, 17.412], [10.552, 5.598, 22.134], [2.292, 3.882, 15.125], [2.639, 3.85, 21.031], [5.304, 9.096, 22.128], [6.769, 2.1, 20.742], [1.524, 9.099, 20.747], [6.806, 3.923, 17.214], [3.894, 4.964, 13.082], [6.449, 3.845, 22.56], [8.17, 3.962, 18.895], [9.298, 2.104, 20.548], [5.301, 5.597, 22.136], [2.636, 0.35, 21.029], [4.048, 2.106, 20.55], [9.531, 5.535, 18.38], [7.89, 7.348, 21.03], [4.154, 2.232, 18.305], [1.52, 5.598, 20.739], [7.843, 0.73, 15.209], [5.64, 5.679, 16.892], [8.139, 7.316, 18.9], [9.41, 2.032, 18.409], [9.256, 3.856, 22.506], [4.052, 9.096, 20.544], [1.519, 2.099, 20.739], [2.915, 0.226, 18.84], [2.922, 7.343, 18.94], [2.901, 3.996, 18.792], [10.674, 0.364, 18.667], [1.563, 0.241, 17.112], [8.215, 8.9, 16.9], [10.551, 9.098, 22.136], [4.321, 5.629, 18.504], [1.2, 7.346, 22.556], [1.195, 0.35, 22.558], [5.301, 2.099, 22.135], [5.478, 3.898, 18.798], [1.199, 3.846, 22.556], [5.028, 2.906, 16.597], [4.008, 7.349, 22.499], [4.331, 9.208, 18.408], [10.55, 2.099, 22.133], [6.863, 7.326, 17.301], [5.37, 0.512, 18.14], [7.07, 0.13, 16.966], [6.775, 9.097, 20.737], [9.298, 5.6, 20.548], [1.227, 10.276, 12.416], [5.447, 7.449, 18.716], [2.997, 8.963, 16.903], [1.144, 7.726, 12.195], [6.519, 7.334, 10.192], [9.512, 9.506, 11.404], [4.016, 8.842, 14.794], [10.194, 1.407, 16.472], [1.805, 4.314, 12.938], [4.448, 4.61, 15.121], [9.476, 6.998, 15.007], [0.525, 7.05, 9.5], [5.168, 6.879, 14.308], [10.562, 3.678, 18.156]]}, "notes_on_the_results": {"known_limit": "Where our DFT code holds a lanthanide's 4f shell in the core, it uses pslibrary's PAW files with an added f projector. That projector was set by agreement with VASP, so a repeat in VASP isn't wholly independent. "}, "run_times": ["melt and quench of 2 cells with the learned potential PET-MAD, 64 runs (158 atoms): 2,491 to 6,196 s each on 4 vCPUs (AMD EPYC, Intel Xeon).", "r²SCAN relaxation in our DFT code, 127 runs (158 atoms): 100 to 1,220 s each on 16 vCPUs (AMD EPYC, Intel Xeon).", "HSE06 single point in our DFT code, 4 runs (158 atoms): 748 to 918 s each on 16 vCPUs (Intel Xeon)."]}